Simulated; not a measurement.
{"formula": "Ta2O5", "space_group": "C2/m", "property": "barrier to an ion's migration", "of": {"ion": "O", "charge": -2, "mechanism": "vacancy", "path": "the easiest"}, "method": {"name": "r²SCAN in a supercell, on paths from nudged elastic bands in the learned potential PET-MAD", "program": "The DFT code, with UPET 0.3.1 and ASE 3.30 for the paths", "known_error": "For doubly charged ions in crystals without moments we have compared only four barriers with measurements, which plain r²SCAN missed by 0.1 to 0.3 eV, three of them too low."}, "notes": ["The barrier is the least energy, above the lowest form of one isolated vacancy, at which the hops that were found join into an endless path. The energy to make the vacancy, its binding to other defects, and zero-point motion are left out.", "The supercell has 63 atoms and repeats every 9.5 Å, with the crystal's lattice held. The vacancy is made by removing O²⁻, against a uniform background charge, so no polaron goes with it.", "The potential's own figures come from structures that the learned potential PET-MAD relaxed and DFT didn't. The potential was trained on r²SCAN, and has no notion of charge.", "Within one search, any second potential only recalculates the energies, with no atom moved, and its figures aren't given here.", "An element's sites are numbered in the order in which the structure lists them.", "The search follows a limited number of forms and hops, and can miss a lower path.", "Fixed settings of the search for hops, unless a run says otherwise: BFGS relaxes the defect's forms to 0.015 eV/Å or for 150 steps, whichever comes first. Each hop is first relaxed halfway along, in up to 5 of the roomiest ways past the atoms in between. Only hops that may bear on a barrier, and a few more, get a band, by one of those ways. Another way gets one only if its middle lies below that band's top, so a lower way can be missed. A band starts with 5 to 9 images between its ends, and has springs of 1 eV/Å² and the improved tangent. FIRE moves it to 0.3 eV/Å or for 25 steps, and then, with its top image climbing and looser limits for the others, to 0.04 eV/Å or for 80 steps. A band that passes a resting place is split there. A top image that hasn't settled is then moved on its own, by BFGS. A hop is given up if its ends relax to other places, if over 0.12 eV/Å is left on its top image, or if an atom jumps over 2.2 Å between images. In a larger cell BFGS relaxes each form and saddle to 0.01 eV/Å or for 110 steps, with a saddle kept from moving along its unstable mode, or along its band if none is found. It counts as lost there if its fastest atom's distance to one of its 4 nearest neighbours changes by over 0.3 Å. Any band still running 120 minutes into the search is stopped, and so is any relaxation at 180 minutes.", "Fixed settings of the denser bands in PET-MAD: up to 12 hops that still have no saddle, and may decide the easiest path or the barrier that was asked for, get such bands from two starts, and keep the lower. Those have 7 to 35 images between their ends, whatever number the run has set, and springs of 5 eV/Å². FIRE moves them whole for up to 250 steps, and only then do their top images climb, by BFGS. They are given up 220 minutes into the search, and in this potential the search's other two limits on time are 180 minutes longer than usual.", "Fixed settings of DFT's correction of a hop: it takes up to 10 quasi-Newton steps, which start from the potential's force constants and move no atom over 0.2 Å. They end once the next is predicted to change the energy by under 0.02 eV, or 0.06 after the last that is allowed, and that change is added. A saddle whose first forces reach 0.15 eV/Å (rms) is also tested by a step off it, if any step is left.", "The values leave out spin–orbit coupling.", "The remaining notes are on the crystal's structure and ground state.", "The gap in r²SCAN is typically 20 to 30% too narrow, by our tests."], "caution": "Some of these results are doubtful; see the notes after them.", "values": {"barrier_eV": 1.27, "path_crosses_the_crystal": "along c", "hops_calculated_in_DFT": [{"between": "O2 and O1", "length_Å": 2.73, "direction": "in the ac plane", "saddle_above_the_lowest_form_eV": 1.26}, {"between": "O2 and O1", "length_Å": 2.76, "direction": "in the ac plane", "saddle_above_the_lowest_form_eV": 1.27}], "energy_above_the_lowest_form_eV": {"O2": 0.0, "O1": 1.03}, "neighbours_of_the_moving_ion": {"at_the_limiting_saddle": "1 Ta at 1.76 Å", "nearest_other_atom_there": "O at 2.70 Å", "nearest_Ta_there_had_they_not_moved": "1.51 Å", "nearest_Ta_when_it_is_on_its_lattice_site": "2 at 1.90 Å"}, "by_the_learned_potential_alone": {"barrier_without_size_correction_eV": null, "energies_along_the_limiting_hop_without_size_correction_eV": [0.0, 0.25, 0.99, 1.2, 1.15, 1.02, 0.92], "limiting_hop_bows_by_Å": 0.1}}, "structure": {"cell": {"a": 12.996, "b": 3.836, "c": 3.879, "beta": 90.36}, "sites": [["Ta", "4i", 0.1459, 0, 0.0296], ["O", "2a", 0, 0, 0], ["O", "4i", 0.1491, 0, 0.5081], ["O", "4i", 0.3148, 0, 0.9983]], "relaxed_in": "r²SCAN", "starting_structure": "a calculated one from the Open Quantum Materials Database"}, "ground_state": {"method": "r²SCAN", "program": "dft", "energy_above_hull_meV_per_atom": 14, "magnetic_order": "none"}, "notes_on_the_results": {"notes": ["As the potential relaxes it in this supercell, without DFT, the vacancy is lowest at O2. It is 0.92 eV higher at O1 and 1.44 eV higher at O3.", "The barrier isn't corrected for the strain between the defect and its periodic copies, which is often worth 0.1 eV. The potential's correction, from a cell of 315 atoms (16.4 Å), wasn't applied, since its energies shift there against each other by up to 0.59 eV, which is more than strain would explain, so the cell's size may matter more than usual. With the larger cell's energies, the potential's own barrier would go from 1.20 to 1.71 eV. No elastic band was run there, and its forms and saddles were only relaxed again, so one of them may have turned into another.", "On the potential's vacancy and saddle, r²SCAN found forces of 0.20 eV/Å (rms). Relaxing them in r²SCAN moved atoms by up to 0.05 Å. That took 1 step for the vacancy and 1 step for the saddle.", "Of 16 candidate hops, the potential has a finished band for 8. With no correction for the cell's size, it has the limiting hop's top at 1.20 eV. The lowest hops that this calculation left to the potential are one from O2 to O3, of 2.79 Å, with its top at 1.73 eV; one from O2 to O3, of 2.75 Å, at 1.73 eV; one from O3 to O3, of 2.55 Å, at 2.03 eV. Those with no finished band include one from O2 to O3, of 2.86 Å in the ac plane, whose roughly relaxed middle lies at 2.45 eV.", "Joining hops into one network in all three directions takes 2.15 eV, by a calculation that rests partly on structures which only the potential relaxed.", "The potential's own barrier has no value, since the vacancy's forms shift against each other by 0.58 eV between supercells of 63 and 315 atoms. Taken as they stand, its energies give 1.20 eV in this supercell.", "The remaining notes are on the crystal's structure and ground state.", "The crystal lies 14 meV per atom above another structure of this formula, one built by analogy with a form of Nb₂O₅, in space group C2/c."]}, "run_times": {"this_property": ["The learned potential PET-MAD, relaxations and nudged elastic bands for a vacancy's hops, then single points of the smaller cell in PET-OMat (62 atoms, at least 8 paths, minima and saddles relaxed again with 314 atoms): 21 min on 16 vCPUs (AMD EPYC).", "The learned potential PET-MAD, finite-difference Hessian to precondition DFT's steps, 4 runs (62 atoms): 63 to 77 s each on 4 vCPUs (AMD EPYC), summing to 4.4 min.", "r²SCAN single point, 11 runs (62 atoms, 1 k-point, charged cell): 14 to 17 s each on 4 vCPUs (AMD EPYC), summing to 2.8 min.", "Together these used 6.1 vCPU-hours."]}}